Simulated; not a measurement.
{"series": "Ag in the voids of amorphous equal alloys of Ta", "what_changes": "the other metal", "about": "These values are gathered from the members' own records, and the series may have further members that aren't given here. A pair of members is compared in the methods that have both. The methods disagree on it if two put it in opposite orders, each by more than any stated margin, and it's otherwise too close to tell if one is within that margin. Signs are counted likewise. A percentage is null where the mean size is within the margin. Agreement between methods doesn't show that they're right.", "quantities": [{"quantity": "the mean solution energy of an extra atom that was put into a void, against its element, in eV", "methods_and_checks": ["Plane-wave PAW DFT, on paths that a learned potential proposed, in cells of 100 to 120 atoms that learned potentials quenched. The other methods are single points on them, and PBEsol's and RPBE's are scaled to their own volumes. This missed its check. In 16 scored cases in glasses of metals alone, the main method's mean barrier was on average 48% from the measured activation energy of diffusion (Hahn et al., 1987; Dörner and Mehrer, 1991; Sharma et al., 1994; Faupel et al., 2003; Rigoni et al., 2024), and too low in all, where our mark was 20%. So these single hops' barriers and rates shouldn't be taken for those of long-range diffusion. Changes between guests in one glass were off by a mean of 0.18 eV, or 65% of their measured size, and 8 of the 8 over 0.3 eV had the right sign. Ag's mean barrier in CuZr was 32% over a doubtful measurement that we had set aside beforehand. No solution energy was checked. Sites differ, so in nitrides and carbides a case's mean solution energy has a standard error of about 0.24 eV (34% of its typical size), and its mean barrier one of 0.23 eV (18%). In other hosts those are 0.16 eV (26%) and 0.18 eV (16%)."], "members": [{"member": "amorphous Co₅₀Ta₅₀"}, {"member": "amorphous Ni₅₀Ta₅₀", "note": "In 6 of 6 places it took a host atom's site.", "PBEsol": 1.44, "RPBE": 1.53}, {"member": "amorphous Cu₅₀Ta₅₀", "note": "In 5 of 6 places it took a host atom's site.", "r²SCAN": 1.11, "PBEsol": 1.0, "RPBE": 1.09}, {"member": "amorphous Ru₅₀Ta₅₀", "note": "In 3 of 6 places it took a host atom's site. Its record has doubts on 1 of 6 places.", "r²SCAN": 1.57, "PBEsol": 1.37, "RPBE": 1.49}]}, {"quantity": "the mean barrier of the lowest single hop that was found from where it came to rest, in eV", "methods_and_checks": ["Plane-wave PAW DFT, on paths that a learned potential proposed, in cells of 100 to 120 atoms that learned potentials quenched. The other methods are single points on them, and PBEsol's and RPBE's are scaled to their own volumes. This missed its check. In 16 scored cases in glasses of metals alone, the main method's mean barrier was on average 48% from the measured activation energy of diffusion (Hahn et al., 1987; Dörner and Mehrer, 1991; Sharma et al., 1994; Faupel et al., 2003; Rigoni et al., 2024), and too low in all, where our mark was 20%. So these single hops' barriers and rates shouldn't be taken for those of long-range diffusion. Changes between guests in one glass were off by a mean of 0.18 eV, or 65% of their measured size, and 8 of the 8 over 0.3 eV had the right sign. Ag's mean barrier in CuZr was 32% over a doubtful measurement that we had set aside beforehand. No solution energy was checked. Sites differ, so in nitrides and carbides a case's mean solution energy has a standard error of about 0.24 eV (34% of its typical size), and its mean barrier one of 0.23 eV (18%). In other hosts those are 0.16 eV (26%) and 0.18 eV (16%)."], "members": [{"member": "amorphous Co₅₀Ta₅₀"}, {"member": "amorphous Ni₅₀Ta₅₀", "note": "In 6 of 6 places it took a host atom's site.", "r²SCAN": 1.59, "PBEsol": 1.62, "RPBE": 1.46}, {"member": "amorphous Cu₅₀Ta₅₀", "note": "In 5 of 6 places it took a host atom's site.", "r²SCAN": 1.28, "PBEsol": 1.27, "RPBE": 1.15}, {"member": "amorphous Ru₅₀Ta₅₀", "note": "In 3 of 6 places it took a host atom's site. Its record has doubts on 1 of 6 places.", "r²SCAN": 1.22, "PBEsol": 1.25, "RPBE": 1.14}]}, {"quantity": "the mean energy at that hop's top, against the guest's element, in eV", "methods_and_checks": ["Plane-wave PAW DFT, on paths that a learned potential proposed, in cells of 100 to 120 atoms that learned potentials quenched. The other methods are single points on them, and PBEsol's and RPBE's are scaled to their own volumes. This missed its check. In 16 scored cases in glasses of metals alone, the main method's mean barrier was on average 48% from the measured activation energy of diffusion (Hahn et al., 1987; Dörner and Mehrer, 1991; Sharma et al., 1994; Faupel et al., 2003; Rigoni et al., 2024), and too low in all, where our mark was 20%. So these single hops' barriers and rates shouldn't be taken for those of long-range diffusion. Changes between guests in one glass were off by a mean of 0.18 eV, or 65% of their measured size, and 8 of the 8 over 0.3 eV had the right sign. Ag's mean barrier in CuZr was 32% over a doubtful measurement that we had set aside beforehand. No solution energy was checked. Sites differ, so in nitrides and carbides a case's mean solution energy has a standard error of about 0.24 eV (34% of its typical size), and its mean barrier one of 0.23 eV (18%). In other hosts those are 0.16 eV (26%) and 0.18 eV (16%)."], "members": [{"member": "amorphous Co₅₀Ta₅₀"}, {"member": "amorphous Ni₅₀Ta₅₀", "note": "In 6 of 6 places it took a host atom's site.", "r²SCAN": 3.23, "PBEsol": 3.06, "RPBE": 3.0}, {"member": "amorphous Cu₅₀Ta₅₀", "note": "In 5 of 6 places it took a host atom's site.", "r²SCAN": 2.39, "PBEsol": 2.27, "RPBE": 2.24}, {"member": "amorphous Ru₅₀Ta₅₀", "note": "In 3 of 6 places it took a host atom's site. Its record has doubts on 1 of 6 places.", "r²SCAN": 2.79, "PBEsol": 2.63, "RPBE": 2.63}]}]}